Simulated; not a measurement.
{"formula": "LiAcNI", "space_group": "R3m", "property": "band gap", "method": {"name": "HSE06, without phonons or spin–orbit coupling, but for the values that name the coupling", "program": "dft", "known_error": "In our tests on 150 semiconductors to which it gave 1 to 4 eV, HSE06 missed the measured gap by 0.3 eV on average, and was up to about 1 eV too narrow in ionic ones."}, "notes": ["HSE06's band edges were sought on its k-mesh, at points where the ground state's bands lie at or near their edges, and where its own levels pointed to a narrower gap. So a place that symmetry doesn't fix is usually taken from those bands, and is only rough.", "The change that spin–orbit coupling makes to the gap is from HSE06 made self-consistent with it.", "In our tests on 16 gaps under 4 eV, HSE06 with the coupling was 0.2 eV narrower than measured on average, and it can be 1 eV narrower in an ionic crystal.", "Coordinates of k are in the reciprocal axes of the conventional cell."], "values": {"band_gap_eV": 2.46, "gap_type": "indirect", "valence_top_at": "near k = (0.44, 0.09, 0.56)", "conduction_bottom_at": "Γ", "least_direct_gap_eV": 3.11, "least_direct_gap_at": "zone-boundary point k = (0.5, 0, 0.5)", "band_gap_with_spin_orbit_eV": 2.29, "least_direct_gap_with_spin_orbit_eV": 2.98}, "structure": {"cell": {"a": 4.092, "c": 20.83}, "sites": [["Li", "3a", 0, 0, 0], ["Ac", "3a", 0, 0, 0.4575], ["N", "3a", 0, 0, 0.0904], ["I", "3a", 0, 0, 0.2635]], "relaxed_in": "r²SCAN+rVV10", "starting_structure": "a calculated one from the Alexandria database"}, "ground_state": {"method": "r²SCAN+rVV10", "program": "dft", "energy_above_hull_meV_per_atom": 26, "band_gap_eV": 1.89, "band_gap_with_spin_orbit_eV": 1.74, "magnetic_order": "none"}, "run_times": {"this_property": ["HSE06 single point with band energies, 2 runs (4 atoms, bands at 2 k-points): 15 s (32 k-points) and 34 s (108 k-points) on 16 vCPUs (Intel Xeon).", "HSE06+SOC single point with band energies (4 atoms, 32 k-points, bands at 2 k-points): 3.4 min on 16 vCPUs (Intel Xeon).", "Together these used 68 vCPU-minutes."]}}